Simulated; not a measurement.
{"formula": "ThRu2", "space_group": "Fd-3m", "property": "Raman spectrum", "method": {"name": "harmonic modes at Γ, from force constants by displacements in r²SCAN", "program": "The DFT code, with our own scripts for the modes and their symmetries", "known_error": "In our tests on 8 metals, half of 23 measured Raman lines were met within 2.1%, but three were 13 to 15% off."}, "notes": ["The lines' areas aren't calculated.", "The magnetic order has less symmetry than the atoms, and the modes are averaged over its domains, so any splitting that it causes is left out.", "Scattering by magnons is left out.", "The k-points can move a metal's low modes far: in our tests a denser mesh raised one by half in one metal, and made a large imaginary one real in another.", "The vibrations are calculated without spin–orbit coupling, which can shift them with such heavy atoms.", "The remaining notes are on the crystal's structure and ground state.", "The magnetic orders were compared without spin–orbit coupling, which is strong on Ru, and can change which is lowest."], "caution": "Some of these results are doubtful; see the notes after them.", "structure": {"origin_choice": 2, "cell": {"a": 7.638}, "sites": [["Th", "8a", 0.125, 0.125, 0.125], ["Ru", "16d", 0.5, 0.5, 0.5]], "relaxed_in": "r²SCAN", "starting_structure": "a measured one from the Crystallography Open Database"}, "values": {"lines_allowed_by_symmetry": 1, "strongest_line_cm-1": 102, "strongest_line_percent_of_area": null, "strongest_line_efficiency_1e-9_per_cm_per_sr": null, "total_efficiency_1e-9_per_cm_per_sr": null, "lines": [{"frequency_cm-1": 102, "symmetry": "T2g", "kinetic_energy_and_motion": "Th 100%"}], "optical_modes_by_where_symmetry_allows_them": {"Raman": "T2g", "infrared": "2T1u", "neither Raman nor infrared": "A2u + Eu + T2u"}}, "ground_state": {"method": "r²SCAN", "program": "dft", "energy_above_hull_meV_per_atom": 59, "magnetic_order": "ferrimagnetic", "kind_of_order_is_decided_in_this_method": false}, "notes_on_the_results": {"notes": ["In r²SCAN the crystal has no gap, so any laser would be in resonance.", "A separate calculation of its harmonic spectrum, by frozen waves, found no imaginary mode at its own wavevectors.", "The remaining notes are on the crystal's structure and ground state.", "The magnetic order is undecided, since the lowest states are too close to rank with confidence. DFT often gives a metal weak moments that the real one lacks, so this one's may not be real.", "In its magnetic order, a distortion strains the crystal by up to 0.8%, which is averaged out in the structure that is given."]}, "run_times": {"this_property": ["r²SCAN finite-difference Γ-point phonons with their ground state (12 atoms, 500 k-points, spin-polarised): 13 min on 16 vCPUs (AMD EPYC)."]}}